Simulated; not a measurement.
{"formula": "CsGaH2", "space_group": "Pnma", "property": "spin–orbit splittings at the band edges", "method": {"name": "r²SCAN with spin–orbit coupling", "program": "dft", "known_error": "In our tests on 11 semiconductors with no atom heavier than tellurium, r²SCAN's split-off energies were typically 5% under the measured ones (in Carrier and Wei, arXiv:cond-mat/0403409), while its gaps are usually too narrow, and its spin splittings have had only one test against measurement (Sakano et al., arXiv:1205.3005)."}, "notes": ["The bands, and so the gap, were made self-consistent with spin–orbit coupling, with no atom moved.", "The crystal has an inversion, which with time reversal keeps every level twofold, so no band's spins are split.", "Coordinates of k are in the reciprocal axes of the conventional cell.", "The remaining notes are on the crystal's structure and ground state.", "The gap in r²SCAN is typically 20 to 30% too narrow, by our tests."], "values": {"r²SCAN_gap_without_the_coupling_eV": 1.59, "r²SCAN_gap_with_the_coupling_eV": 1.59, "valence_top_at": "Γ", "conduction_bottom_at": "near k = (0, 0.44, 0)", "valence_spin_splitting_meV": 0, "valence_spin_splitting_coefficient_α_eV_Å": 0, "conduction_spin_splitting_meV": 0, "conduction_spin_splitting_coefficient_α_eV_Å": 0}, "structure": {"cell": {"a": 7.858, "b": 4.555, "c": 9.994}, "sites": [["Cs", "4c", 0.1213, 0.25, 0.1748], ["Ga", "4c", 0.0603, 0.25, 0.5302], ["H", "4c", 0.1015, 0.25, 0.6922], ["H", "4c", 0.261, 0.25, 0.4772]], "relaxed_in": "r²SCAN", "starting_structure": "a guess, made by putting other elements into another crystal's structure, and relaxing or resizing it with learned potentials"}, "ground_state": {"method": "r²SCAN", "program": "dft", "energy_above_hull_meV_per_atom": 0, "magnetic_order": "none"}, "notes_on_the_results": {"notes": ["Without the coupling, neither edge is a threefold level that lies clear of the other bands, so no split-off energy is given."]}, "run_times": {"this_property": ["r²SCAN+SOC single point with band energies (16 atoms, 45 k-points, with a search for the band edges over many further k-points): 17 s on 16 vCPUs (Intel Xeon)."]}}